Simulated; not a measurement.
{"formula": "NiCO3", "space_group": "R-3c", "property": "the elastic constants, and the bulk, shear and Young's moduli", "method": {"name": "small strains, starting from the crystal as relaxed in BLYP", "program": "our DFT code", "run_in": "BLYP", "as_run": ["Our DFT code strained the relaxed crystal, in BLYP."], "by_quantity": ["bulk modulus: BLYP, Hill's mean"], "in_general": "The cell is strained slightly along each independent direction, its atoms are relaxed, and the elastic constants are read from the stresses, in the ground state's own method and magnetic order. The moduli are Hill's means for a dense polycrystal at 0 K. They say how a perfect crystal gives at first, and nothing of when it yields or breaks. Our DFT code, VASP or ABINIT gives the forces and stresses, and our own scripts fit the constants to them. Outside our DFT code they also relax the atoms, and they correct VASP's stress for its cutoff."}, "notes": ["Our DFT code strained the relaxed crystal, in BLYP."], "structure": {"cell": {"a": 4.682, "c": 15.136}, "sites": [["Ni", "6b", 0, 0, 0], ["C", "6a", 0, 0, 0.25], ["O", "18e", 0.277, 0, 0.25]], "relaxed_in": "BLYP", "starting_structure": "a measured one from the Crystallography Open Database"}, "values": {"bulk_modulus_in_GPa": 114, "shear_modulus_in_GPa": 62, "Young's_modulus_in_GPa": 156}, "notes_on_the_results": {"notes": ["Elastic constants in GPa (atoms relaxed under strains of about 1%, x along a and y in the plane of a and b): C₁₁ = 244, C₁₂ = 84.4, C₁₃ = 64.5, C₃₃ = 146, C₄₄ = 50.4, C₁₄ = 12.3.", "A polycrystal, by Hill's mean: bulk modulus 114 GPa, shear modulus 61.6 GPa, Young's modulus 156 GPa, Poisson's ratio 0.27."]}, "run_times": {"this_calculation": ["Our DFT code, BLYP relaxation in a fixed cell for the elastic constants, 5 runs (10 atoms, 200 k-points, spin-polarised): from 7 s (3 steps) to 21 s (5 steps) on 16 vCPUs, summing to 69 s."]}}